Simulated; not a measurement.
{"formula": "DyCu2In", "space_group": "Fm-3m", "property": "Bader charges", "method": {"name": "r²SCAN, with Bader's analysis of the density", "program": "our DFT code", "known_error": "In our tests on ten compounds of lanthanides with 4f in the core, our DFT code's charge on the lanthanide was 0.03 to 0.08 e higher than VASP's, and no other element's differed by more."}, "notes": ["A Bader charge is not an oxidation state: in a salt it's usually smaller, and in an alloy it also counts how the atoms share the space.", "Our own script averages the atoms' charges, and gives any maximum of the density on a bond between two like atoms of a non-metal or metalloid to those atoms.", "Electrons between the atoms, as in an electride, count as an atom's unless the density has a maximum there.", "The remaining notes are on the crystal's structure and ground state.", "Dy is calculated as trivalent, with its 4f electrons held in the core, so their moment and levels are left out. Its PAW file is pslibrary's, regenerated with an added f projector that was set by agreement with VASP."], "values": {"mean_charges_e": {"Dy": 1.45, "Cu": -0.62, "In": -0.21}, "mean_basin_volumes_Å3": {"Dy": 15.9, "Cu": 16.9, "In": 21.1}}, "structure": {"cell": {"a": 6.571}, "sites": [["Dy", "4a", 0, 0, 0], ["Cu", "8c", 0.25, 0.25, 0.25], ["In", "4b", 0.5, 0.5, 0.5]], "relaxed_in": "r²SCAN", "starting_structure": "a measured one from the Crystallography Open Database"}, "ground_state": {"method": "r²SCAN", "program": "our DFT code", "energy_above_hull_meV_per_atom": 30, "magnetic_order_without_4f_moments": "none"}, "run_times": {"this_property": ["Our DFT code, r²SCAN single point with Bader charges (4 atoms, 14×14×14 k-mesh): 13 s on 4 vCPUs (AMD EPYC)."]}}